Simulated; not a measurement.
{"formula": "CrTeI", "space_group": "Pmmn", "property": "magnetic ground state among collinear orders", "method": {"name": "r²SCAN+rVV10", "program": "dft", "known_error": "On oxides and halides that come out as metals without a U in our tests, it told rightly whether a magnet has a net moment or is an antiferromagnet in 25 of 44, and gave moments to 32 of 38 that have no magnetic order. Its competing phases and elements may have used any of our builds. Put on one zero, their energies agreed within 0.13 meV per atom in nine of ten, but about one magnetic run in fifty ended in another state."}, "notes": ["The moments are spins alone, and a site's is that within a sphere whose radius is about 0.4 of its atom's shortest bond.", "The values with spin–orbit coupling rest on a further run, with no atom moved and the spins started along c. All the others leave it out.", "The polarisation is averaged over about 0.1 eV.", "Moments that are too large can reverse the polarisation's sign, as they do in iron.", "In our tests, without rVV10, r²SCAN made most magnetic metals' net moments too large, a few by over half. A weak moment can be several times too large, and even a large one may not be real.", "Without a U, r²SCAN+rVV10 can turn an insulating oxide or halide with moments into a metal.", "r²SCAN's large moments on Cr made several metals' volumes over 5% too large in our tests."], "caution": "Some of these results are doubtful; see the notes after them.", "structure": {"origin_choice": 2, "cell": {"a": 3.92, "b": 5.46, "c": 8.436}, "sites": [["Cr", "2a", 0.25, 0.25, 0.1378], ["Te", "2b", 0.25, 0.75, 0.0865], ["I", "2b", 0.25, 0.75, 0.6371]], "relaxed_in": "r²SCAN+rVV10", "starting_structure": "a calculated one, made by putting other elements into a structure from the Materials Project or the Crystallography Open Database and relaxing it with the learned potential PET-OMat"}, "values": {"magnetic_order": "ferromagnetic", "kind_of_order_is_decided_in_this_method": false, "net_moment_μB_per_formula_unit": 3.02, "magnetisation_T": 0.39, "site_moments_μB": {"Cr": 3.17, "Te": -0.22, "I": -0.05}, "spin_polarisation_at_fermi_level_percent": 61, "with_spin_orbit": {"sizes_of_spin_moments_μB": {"Cr": 3.19, "Te": 0.22}, "net_spin_moment_μB_per_formula_unit": 3.05}, "without_it_on_the_same_k_points": {"sizes_of_spin_moments_μB": {"Cr": 3.18, "Te": 0.22}, "net_spin_moment_μB_per_formula_unit": 3.03}, "list_of_orders": [{"order": "parallel spins", "energy_meV_per_magnetic_atom": 0}, {"order": "spins opposed in none of the Cr–Cr pairs at 3.92 Å, none at 4.09 Å, none at 5.46 Å and all at 6.97 Å", "energy_meV_per_magnetic_atom": 2.6}, {"order": "spins opposed in none of the Cr–Cr pairs at 3.92 Å, 1/4 at 4.09 Å, half at 5.46 Å and 3/4 at 6.97 Å", "energy_meV_per_magnetic_atom": 25}, {"order": "spins opposed in none of the Cr–Cr pairs at 3.92 Å, half at 4.09 Å, all at 5.46 Å and half at 6.97 Å", "energy_meV_per_magnetic_atom": 42}]}, "ground_state": {"method": "r²SCAN+rVV10", "program": "dft", "energy_above_hull_meV_per_atom": 15}, "notes_on_the_results": {"notes": ["By their coarse meshes of k-points, the list's energies can be several meV off.", "The crystal lies 15 meV per atom above another structure of this formula, one from our own calculations in space group F-43m.", "The magnetic order is undecided, since the lowest states are too close to rank with confidence. One of them has opposed spins and no net moment, and the values are for another. The pairs that Te bridges at over 140° are Cr–Te–Cr at 5.46 Å (162°).", "This is the lowest state found from 13 collinear starts. The list's distances and energies, per Cr, are from rougher runs with fewer k-points, on the structure relaxed from parallel spins. With the two compared states relaxed and with the full k-points, the best other state lies 1.8 meV per Cr higher. The list leaves out further states, from +69 up.", "It isn't a half-metal: the minority spin has a gap of 1.39 eV, but the Fermi level lies 0.21 eV below it.", "Spin–orbit coupling takes the ground state's density of states at the Fermi level from 0.15 to 0.20 per eV per atom."]}}